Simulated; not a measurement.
{"formula": "BaSr3Ti4O12", "space_group": "I4mm", "property": "refractive index and optical absorption", "method": {"name": "r²SCAN by independent particles, moved to HSE06's gap, without excitons, local fields, phonons or spin–orbit coupling", "program": "dft", "known_error": "In our tests on 54 crystals with direct gaps over 1.2 eV, it missed the refractive index measured below the gap by 3% on average, while Abbe numbers were about a quarter too high, and absorption near the edge was often only half the measured."}, "notes": ["The onsets share the error of HSE06's gap. In our tests on 25 oxides of early transition metals to which it gave 2 to 4 eV, HSE06 missed the measured gap, mostly an edge of absorption, by 0.4 eV on average, and was usually too wide.", "The remaining notes are on the crystal's structure and ground state.", "The gap in r²SCAN is typically 20 to 30% too narrow, by our tests."], "values": {"refractive_index_at_long_wavelengths": 2.22, "electronic_permittivity": 4.93, "refractive_index_at_589_nm": 2.3, "refractive_index_at_589_nm_by_polarisation": {"across c": 2.32, "along c": 2.28}, "birefringence_at_long_wavelengths": 0.025, "birefringence_at_589_nm": 0.037, "abbe_number": 20, "onset_of_direct_absorption_at_1_per_μm_eV": 3.81, "onset_above_band_gap_eV": 0.47, "onset_of_direct_absorption_at_10_per_μm_eV": 4.16, "direct_absorption_at_589_nm_per_μm": 0, "efficiency_of_an_ideal_solar_cell_0.5_μm_thick_by_direct_absorption_percent": 0.2}, "structure": {"cell": {"a": 7.844, "c": 7.927}, "sites": [["Ba", "2a", 0, 0, 0.0004], ["Sr", "2a", 0, 0, 0.4955], ["Sr", "4b", 0, 0.5, 0.4962], ["Ti", "8c", 0.2497, 0.2497, 0.744], ["O", "8c", 0.2472, 0.2472, 0.5089], ["O", "8d", 0.2512, 0, 0.2589], ["O", "8d", 0.2527, 0, 0.7565]], "relaxed_in": "r²SCAN", "starting_structure": "an ordered model of a disordered alloy, made by putting other elements into a structure from the Materials Project or the Crystallography Open Database and relaxing it with the learned potential PET-OMat"}, "ground_state": {"method": "r²SCAN", "program": "dft", "energy_above_hull_meV_per_atom": 5, "magnetic_order": "none"}, "notes_on_the_results": {"notes": ["Every transition is moved up by 1.08 eV, which makes the least direct gap 3.41 eV, as in HSE06. The band gap in HSE06 is 3.34 eV, and without phonons nothing is absorbed between the two.", "The transition across r²SCAN's least direct gap, at Γ, is forbidden or nearly so: its Kane energy 2|p|²/m is under 0.01 eV. The first transition at that point whose mean Kane energy is 1 eV or more lies 0.38 eV higher.", "Direct absorption that is under 1 per μm, but can still matter in a thick piece, begins at the least direct gap of 3.41 eV.", "Some polarisation reaches 1 per μm at 3.80 eV, and at 4.02 eV all of them do, a spread of 0.22 eV. By axis, it is first reached at 3.80 eV across c and 4.02 eV along c.", "Up to 10 eV, the mean ε₂, smoothed, has a peak of 9.2 at 5.8 eV."]}, "run_times": {"this_property": ["HSE06 single point (20 atoms, 32 k-points): 15 s on 16 vCPUs (AMD EPYC).", "r²SCAN single point with independent-particle optics, 2 runs (20 atoms, 4×4×4 k-mesh): 21 s (1 k-point for the optics, 68 empty bands) and 4.2 min (96 empty bands) on 4 vCPUs (AMD EPYC).", "Together these used 22 vCPU-minutes."]}}